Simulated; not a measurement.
{"title": "Solution and diffusion of H in amorphous Ru₇₀Ta₃₀", "host": "amorphous Ru₇₀Ta₃₀", "guest": "H", "method": "Plane-wave PAW DFT in VASP 6.6.1, as means over periodic cells of 100 to 120 atoms that learned potentials quenched. The learned potential PET-MAD-S 1.6 mapped the guest's sites and hops. r²SCAN chose among them, and relaxed the lowest site and the highest saddle. PBEsol and RPBE are single points on those structures, scaled to their own volumes of the host, and may themselves prefer others. The searches, relaxations and vibrations used 400 eV, the k-point (¼, ¼, ¼), Gaussian smearing of 0.15 eV and, for most elements, cheaper PAW files. The final single points used 500 eV, a shifted 2×2×2 mesh and smearing of 0.1 eV, extrapolated to none, with the files H_GW, Ru_pv, Ta_pv. Atoms were moved without spin. r²SCAN's final run was repeated from starting moments for the glass alone, and for another structure if that or a rough test of its own gained over 0.01 eV. The lower counts, and the other methods have no spin. r²SCAN favours moments, so a few μB in a cell needn't mean that the real glass is magnetic. The potential's own forces on the glass alone were subtracted from it, and we added weak springs against the glass's rearrangements, which it puts too low. Sites and tops were ranked by DFT's single points, less the potential's estimate of their further relaxation, and it also chose the steps of DFT's relaxations. The highest saddle was converged on DFT's forces, has a negative curvature along its mode, and was relaxed to both sides. The energies of the other sites and tops are r²SCAN's single points at structures that the potential relaxed, and so are too high, and can lie over the converged saddle. The chain's neighbours and jumps are all the potential's, and its sample of places is spread evenly over the potential's ranking.", "lab_check": "Its check against measurements missed. With zero-point terms, the main method's activation energies for H's hops in Pd–Si, Pd–Cu–Si and Fe–Ni–B were off by +32, +43 and −3%, or 26% on average, for a mark of 25% that was set beforehand. Four of those six measurements are of local hops, and against the two of long-range diffusion ours are about 50 and 80% too high. Near room temperature D was too low in all four glasses, by about 4 times (Fe–Ni–B), 30 (Pd–Si), several hundred or more (Ni–P) and 10⁵ (Ni–Zr, whose samples had less Zr and a few per cent of H). As effective barriers those are 34% too high on average, for the same mark, and their differences between the glasses were worse than a guess of none. In Pd–Si, r²SCAN's solution energy matched one that we derived from an isotherm, which is unsure by about 30%, while PBEsol's was 140% deeper and RPBE's about zero. The measured Fe–Ni glasses mostly had P or Mo too. A sample's H may fill its deepest sites, and against heavily loaded Ni–Zr and Ti–Ni our activation energies are about 70% higher.", "known_errors": "Six cells with H, O or F were repeated in r²SCAN in four ways: on a 3×3×3 mesh, at 600 eV with more exact PAW files, relaxed on the final settings, and in a second program (our DFT code). The activation energy of diffusion moved by at most 0.08 eV or 6%, and the solution energy by at most 0.03 eV or 14% for H, and 0.11 eV or 3% for O and F. The search can err by more. A harder map, from another seed, changed neither energy in three cells with H. In six with O or F it left the solution energy alone, and changed the activation energy by −7 to +3%, or once by −13% through a fall of the glass's own. In three with Cl it moved the solution energy by −0.9 to +0.2 eV (up to 70%), and the activation energy by −8 to +39%. Relaxing four more sites in DFT gave a lower total energy in 2 of 12 cells with O or F, by 8 and 24% of the activation energy, perhaps through falls of the glass's own. No other guest had these tests. They came before a further search, with the guest in each host atom's place, which a cell names if it had it. Between the cells of one glass, the activation energy of diffusion has a standard deviation of about 15%. The solution energy's is 0.06 eV for H in alloys and 0.2 eV in nitrides and carbides (of a typical 0.4 eV), 0.2 to 0.3 eV for N, O and F (about 10%), 0.3 to 0.4 eV for B, C and Cl (35 to 50%), and 0.2, 0.45 and 0.7 eV for He, S and Ar (about 20%). Br's is 0.7 eV, as large as its typical value. A smaller difference between two hosts may be chance.", "the_host": {"cells": "3 periodic cells with no surface, chosen from four or five for a low energy and no strong Bragg peak, though so small a cell can be partly ordered or demixed. Learned potentials quenched them from the melt (NEP89, under 1 GPa, at about 100 K/ps; PET-MAD-S 1.6 at about 60 K/ps). The learned PET-MAD-S 1.6 annealed each briefly and kept whichever of 460 or more local disturbances, swaps of unlike atoms among them, lowered it, and r²SCAN relaxed it to about zero stress, in our DFT code, which also gave its density and modulus. Such a glass can still settle further, and a deposited film can be more porous, less pure or crystalline.", "atoms_in_a_cell": {"Ru": 70, "Ta": 30}, "density_g_cm3": 13.65, "rough_bulk_modulus_GPa": 280.0}, "definitions": "The guest is one added, neutral atom in a cell of fixed size. No atom is taken out, so a slow reaction with the film could end lower. Its solution energy is that of the lowest site found, over the glass and one atom's share of H₂ gas, in the same method. The activation energy of permeation is that of the highest saddle on the lowest chain of hops found that repeats without end, in whichever direction is easiest, from the same zero, and can be negative. That of diffusion is the difference of the two. Both are for a dilute guest that has found the lowest site, with no pores, surfaces or other guests, and none of the three includes vibrations. A chain restores the glass once in each period, so any easier way that leaves it changed, as by trading places with its atoms, is missed. Sites at which the potential shows that the glass has had a fall of its own aren't used. Where DFT still finds that the glass's moves at the site or the saddle lower it without the guest, that energy counts from the lower glass. The guest's own damage can hide such a fall, and none is taken out of the total energies of the chain and the other places. Vibrations are the guest's own, harmonic, with the host held, and at the saddle the two highest count. All three can be real there, since the unstable mode also moves the host. A zero-point term is to be added to its energy. D can be off by several orders of magnitude, and by most when cold. It's the chain's mean squared jump times the quantum harmonic rate from the lowest site over the highest saddle, with no tunnelling, no other sites filled and no other saddles. Its mean over the cells is geometric. A partial volume comes from the rise in pressure and the host's rough bulk modulus, and so does the estimated change at a relaxed volume, which isn't included in any value. Neighbours are at most 15% farther than the nearest atom, or 28% once each distance is divided by the sum of the two covalent radii. atoms_near gives the x, y and z from the guest, in Å, of the atoms within 3.4 Å. Charges are Bader's.", "means_over_the_cells": {"solution_energy_eV": {"r²SCAN": -0.19, "PBEsol": -0.39, "RPBE": -0.04}, "activation_energy_of_permeation_eV": {"r²SCAN": 0.37, "PBEsol": 0.17, "RPBE": 0.47}, "activation_energy_of_diffusion_eV": {"r²SCAN": 0.56, "PBEsol": 0.57, "RPBE": 0.51}, "zero-point_terms_eV": {"r²SCAN": {"solution_energy": 0.01, "activation_energy_of_permeation": 0.03, "activation_energy_of_diffusion": 0.02}}, "log10_of_D_in_m²_per_s": {"25 °C": {"r²SCAN": -16.8, "PBEsol": -16.9, "RPBE": -16.0, "spread": 0.9}, "100 °C": {"r²SCAN": -14.7, "PBEsol": -14.8, "RPBE": -14.1, "spread": 0.7}, "400 °C": {"r²SCAN": -11.1, "PBEsol": -11.2, "RPBE": -10.8, "spread": 0.4}}, "log10_of_the_ideal_gas's_pressure_in_bar_that_half_fills_the_lowest_site": {"25 °C": {"r²SCAN": -0.9, "PBEsol": -7.6, "RPBE": 4.3, "spread": 11.9}, "100 °C": {"r²SCAN": 0.6, "PBEsol": -4.8, "RPBE": 4.7, "spread": 9.5}, "400 °C": {"r²SCAN": 3.2, "PBEsol": 0.3, "RPBE": 5.5, "spread": 5.3}}}, "methods_agree_on_the_sign_of": {"solution_energy": true, "activation_energy_of_permeation": true}, "methods'_spread_as_a_%_of_the_activation_energy_of_diffusion": 10, "by_cell": {"cell 1": {"search": "On the potential, 417 starts, 100 shakes of the lower sites and 500 rough paths gave sites at 244 places over 1 Å apart, and 75 saddles. No saddles were found to join 3 of the paths that were refined, which count by their highest points.", "solution_energy_eV": {"r²SCAN": -0.11, "PBEsol": -0.27, "RPBE": 0.05}, "activation_energy_of_permeation_eV": {"r²SCAN": 0.41, "PBEsol": 0.26, "RPBE": 0.53}, "activation_energy_of_diffusion_eV": {"r²SCAN": 0.52, "PBEsol": 0.53, "RPBE": 0.48}, "r²SCAN": {"lowest_site": {"neighbours_Å": "Ru 1.79, Ru 1.88, Ta 2.11, Ta 2.24", "charge_e": -0.34, "cell's_moment_μB": {"with_the_guest": 0.0, "glass_alone": 0.0}, "wavenumbers_per_cm": "814, 968, 1128", "partial_volume_Å³": 2.1, "estimated_change_at_a_relaxed_volume_eV": -0.02, "host's_largest_move_Å": "Ta 0.13", "without_the_guest": "the glass relaxes back", "atoms_near": "Ru -1.00 1.48 -0.13; Ru 1.80 0.55 -0.09; Ta 0.02 -0.42 2.07; Ta -1.56 -0.77 -1.41; Ru 1.07 -2.23 0.55; Ru 0.95 0.06 -2.44; Ta 0.78 2.62 1.26; Ru -2.94 -0.13 0.93; Ru 0.08 -2.57 -1.77; Ru -1.59 -2.71 0.52"}, "highest_saddle": {"neighbours_Å": "Ru 1.68, Ta 1.93, Ta 1.94", "charge_e": -0.42, "cell's_moment_μB": {"with_the_guest": 0.0, "glass_alone": 0.0}, "wavenumbers_per_cm": "544i, 1346, 1754", "partial_volume_Å³": 2.9, "estimated_change_at_a_relaxed_volume_eV": -0.03, "host's_largest_move_Å": "Ta 0.12", "without_the_guest": "the glass relaxes back", "atoms_near": "Ru -0.03 0.34 1.65; Ta 0.05 1.80 -0.69; Ta 0.11 -1.59 -1.11; Ru -1.86 -1.16 1.02; Ta 2.57 -0.41 0.93; Ru -2.47 -0.20 -1.34; Ru 0.50 -2.42 1.50; Ru -0.06 0.60 -2.85; Ru 2.33 -0.47 -1.80"}, "total_energies_over_the_lowest_site's_on_the_searches'_settings_eV": {"an_even_sample_of_the_places": [["5 Ru, 1 Ta", 0.18], ["4 Ru, 1 Ta", 0.25], ["3 Ru, 2 Ta", 0.25], ["3 Ru, 3 Ta", 0.28], ["1 Ru, 3 Ta", 0.42], ["5 Ru, 1 Ta", 0.58], ["2 Ru, 2 Ta", 0.49], ["2 Ru, 2 Ta", 0.51], ["3 Ru, 2 Ta", 0.63], ["4 Ru", 0.79]], "one_period_of_the_chain": [{"from": "3 Ru, 2 Ta", "site_eV": 0.17, "jump_Å": 1.9, "through": "1 Ru, 2 Ta", "converged_saddle_eV": 0.5}, {"from": "1 Ru, 3 Ta", "site_eV": 0.29, "jump_Å": 0.7, "through": "2 Ru, 3 Ta", "top_eV": 0.34}, {"from": "1 Ru, 3 Ta", "site_eV": 0.3, "jump_Å": 1.3, "through": "1 Ru, 2 Ta", "top_eV": 0.36}, {"from": "2 Ru, 2 Ta", "site_eV": 0.15, "jump_Å": 0.9, "through": "1 Ru, 3 Ta", "top_eV": 0.17}, {"from": "1 Ru, 3 Ta", "site_eV": 0.13, "jump_Å": 2.2, "through": "1 Ru, 2 Ta", "top_eV": 0.47}, {"from": "3 Ru, 3 Ta", "site_eV": 0.16, "jump_Å": 0.5, "through": "3 Ru, 3 Ta", "top_eV": 0.15}, {"from": "3 Ru, 3 Ta", "site_eV": 0.1, "jump_Å": 1.4, "through": "2 Ru, 2 Ta", "top_eV": 0.31}, {"from": "2 Ru, 2 Ta", "site_eV": 0.24, "jump_Å": 1.3, "through": "2 Ru, 1 Ta", "top_eV": 0.44}, {"from": "3 Ru, 1 Ta", "site_eV": 0.36, "jump_Å": 1.5, "through": "2 Ru, 1 Ta", "top_eV": 0.5}, {"from": "3 Ru, 2 Ta", "site_eV": 0.26, "jump_Å": 0.5, "through": "4 Ru, 2 Ta", "top_eV": 0.26}, {"from": "3 Ru, 2 Ta", "site_eV": 0.24, "jump_Å": 1.2, "through": "3 Ru, 1 Ta", "top_eV": 0.33}, {"from": "3 Ru, 1 Ta", "site_eV": 0.21, "jump_Å": 1.0, "through": "2 Ru, 1 Ta", "top_eV": 0.37}, {"from": "3 Ru, 1 Ta", "site_eV": 0.3, "jump_Å": 1.0, "through": "2 Ru, 2 Ta", "top_eV": 0.39}, {"from": "3 Ru, 2 Ta", "site_eV": 0.35, "jump_Å": 0.5, "through": "3 Ru, 2 Ta", "top_eV": 0.34}, {"from": "2 Ru, 2 Ta", "site_eV": 0.3, "jump_Å": 1.5, "through": "1 Ru, 2 Ta", "top_eV": 0.38}, {"from": "4 Ru, 2 Ta", "site_eV": 0.25, "jump_Å": 1.7, "through": "2 Ru, 1 Ta", "top_eV": 0.57}, {"from": "3 Ru, 1 Ta", "site_eV": 0.42, "jump_Å": 0.9, "through": "4 Ru, 1 Ta", "top_eV": 0.53}, {"from": "4 Ru", "site_eV": 0.49, "jump_Å": 0.9, "through": "4 Ru", "top_eV": 0.5}, {"from": "4 Ru, 1 Ta", "site_eV": 0.4, "jump_Å": 1.2, "through": "3 Ru", "top_eV": 0.42}, {"from": "4 Ru, 1 Ta", "site_eV": 0.25, "jump_Å": 2.0, "through": "3 Ru", "top_eV": 0.43}, {"from": "5 Ru, 1 Ta", "site_eV": 0.18, "jump_Å": 1.5, "through": "2 Ru, 2 Ta", "top_eV": 0.34}, {"from": "2 Ru, 2 Ta", "site_eV": 0.23, "jump_Å": 1.0, "through": "3 Ru, 2 Ta", "top_eV": 0.29}, {"from": "2 Ru, 2 Ta", "site_eV": 0.23, "jump_Å": 1.7, "through": "3 Ru, 2 Ta", "top_eV": 0.28}, {"from": "3 Ru, 1 Ta", "site_eV": 0.08, "jump_Å": 1.0, "saddle": "none on the potential"}, {"from": "2 Ru, 2 Ta", "site_eV": 0.16, "jump_Å": 1.1, "through": "2 Ru, 2 Ta", "top_eV": 0.21}, {"from": "5 Ru, 1 Ta", "site_eV": 0.14, "jump_Å": 2.7, "through": "1 Ru, 2 Ta", "rough_path's_top_eV": 0.22}, {"from": "2 Ru, 2 Ta", "site_eV": 0.15, "jump_Å": 1.1, "through": "2 Ru, 2 Ta", "top_eV": 0.27}, {"from": "2 Ru, 2 Ta", "site_eV": 0.22, "jump_Å": 1.3, "through": "1 Ru, 2 Ta", "top_eV": 0.34}, {"from": "1 Ru, 3 Ta", "site_eV": 0.15, "jump_Å": 0.9, "through": "1 Ru, 3 Ta", "top_eV": 0.35}, {"from": "1 Ru, 3 Ta", "site_eV": 0.33, "jump_Å": 0.7, "through": "2 Ru, 3 Ta", "top_eV": 0.32}, {"from": "2 Ru, 2 Ta", "site_eV": 0.3, "jump_Å": 1.5, "through": "2 Ru, 2 Ta", "top_eV": 0.36}, {"from": "3 Ru, 2 Ta", "site_eV": 0.23, "jump_Å": 1.4, "through": "1 Ru, 2 Ta", "top_eV": 0.36}, {"from": "1 Ru, 3 Ta", "site_eV": 0.21, "jump_Å": 0.6, "through": "2 Ru, 3 Ta", "top_eV": 0.23}, {"from": "1 Ru, 3 Ta", "site_eV": 0.23, "jump_Å": 1.5, "through": "1 Ru, 2 Ta", "top_eV": 0.48}, {"from": "2 Ru, 2 Ta", "site_eV": 0.25, "jump_Å": 1.0, "through": "2 Ru, 3 Ta", "top_eV": 0.32}, {"from": "2 Ru, 2 Ta", "site_eV": 0.23, "jump_Å": 1.1, "through": "1 Ru, 2 Ta", "top_eV": 0.33}]}}}, "cell 2": {"search": "On the potential, 410 starts, 100 shakes of the lower sites and 531 rough paths gave sites at 250 places over 1 Å apart, and 80 saddles. No saddles were found to join 2 of the paths that were refined, which count by their highest points.", "solution_energy_eV": {"r²SCAN": -0.2, "PBEsol": -0.42, "RPBE": -0.05}, "activation_energy_of_permeation_eV": {"r²SCAN": 0.35, "PBEsol": 0.09, "RPBE": 0.44}, "activation_energy_of_diffusion_eV": {"r²SCAN": 0.55, "PBEsol": 0.5, "RPBE": 0.49}, "r²SCAN": {"lowest_site": {"neighbours_Å": "Ru 1.84, Ru 1.85, Ru 2.02, Ta 2.31, Ta 2.48", "charge_e": -0.27, "cell's_moment_μB": {"with_the_guest": 0.0, "glass_alone": 0.0}, "wavenumbers_per_cm": "565, 844, 1081", "partial_volume_Å³": 1.4, "estimated_change_at_a_relaxed_volume_eV": -0.01, "host's_largest_move_Å": "Ru 0.15", "without_the_guest": "the glass relaxes back", "atoms_near": "Ru -1.35 -0.21 1.23; Ru 0.27 1.81 0.27; Ru -1.38 0.19 -1.47; Ta 1.62 -0.49 1.57; Ta 2.08 0.70 -1.15; Ta -1.17 -2.43 -0.59; Ru 0.77 -1.81 -2.09; Ta -0.70 1.74 2.69; Ru -2.23 2.48 0.04; Ru 1.07 -3.15 0.41; Ru -0.33 2.47 -2.27"}, "highest_saddle": {"neighbours_Å": "Ru 1.74, Ta 2.07, Ta 2.15, Ta 2.49", "charge_e": -0.32, "cell's_moment_μB": {"with_the_guest": 0.0, "glass_alone": 0.0}, "wavenumbers_per_cm": "496i, 855, 1356", "partial_volume_Å³": 1.7, "estimated_change_at_a_relaxed_volume_eV": -0.01, "host's_largest_move_Å": "Ru 0.28", "without_the_guest": "the glass relaxes back", "atoms_near": "Ru -1.35 0.29 1.05; Ta -0.29 -1.99 0.49; Ta 1.29 1.16 -1.27; Ru 0.96 1.61 1.27; Ru 2.34 -0.58 0.62; Ta -1.12 -0.55 -2.16; Ru -0.90 2.28 -0.66; Ru 1.27 -1.53 -1.65; Ta 0.75 -0.85 3.09; Ru -3.11 1.01 -0.75"}, "total_energies_over_the_lowest_site's_on_the_searches'_settings_eV": {"an_even_sample_of_the_places": [["4 Ru, 1 Ta", 0.24], ["2 Ru, 2 Ta", 0.32], ["3 Ru, 1 Ta", 0.43], ["3 Ru, 3 Ta", 0.29], ["4 Ru", 0.53], ["2 Ru, 2 Ta", 0.64], ["4 Ru, 2 Ta", 0.68], ["3 Ru, 1 Ta", 0.75], ["2 Ru, 2 Ta", 0.62], ["3 Ru, 1 Ta", 0.84]], "one_period_of_the_chain": [{"from": "3 Ru, 2 Ta", "site_eV": 0.2, "jump_Å": 1.9, "through": "1 Ru, 2 Ta", "converged_saddle_eV": 0.49}, {"from": "1 Ru, 3 Ta", "site_eV": 0.45, "jump_Å": 1.3, "through": "2 Ru, 3 Ta", "top_eV": 0.51}, {"from": "3 Ru, 2 Ta", "site_eV": 0.42, "jump_Å": 0.8, "through": "3 Ru, 2 Ta", "top_eV": 0.5}, {"from": "3 Ru, 1 Ta", "site_eV": 0.51, "jump_Å": 1.2, "through": "3 Ru, 2 Ta", "top_eV": 0.51}, {"from": "2 Ru, 2 Ta", "site_eV": 0.34, "jump_Å": 1.3, "through": "2 Ru, 2 Ta", "top_eV": 0.35}, {"from": "5 Ru, 1 Ta", "site_eV": 0.28, "jump_Å": 1.9, "through": "2 Ru, 2 Ta", "top_eV": 0.42}, {"from": "3 Ru, 2 Ta", "site_eV": 0.21, "jump_Å": 1.8, "through": "1 Ru, 2 Ta", "top_eV": 0.26}, {"from": "3 Ru, 2 Ta", "site_eV": 0.19, "jump_Å": 1.4, "through": "2 Ru, 1 Ta", "top_eV": 0.39}, {"from": "3 Ru, 1 Ta", "site_eV": 0.29, "jump_Å": 1.4, "through": "2 Ru, 1 Ta", "top_eV": 0.5}, {"from": "3 Ru, 1 Ta", "site_eV": 0.34, "jump_Å": 1.4, "through": "3 Ru, 2 Ta", "top_eV": 0.38}, {"from": "4 Ru, 2 Ta", "site_eV": 0.18, "jump_Å": 2.2, "through": "1 Ru, 2 Ta", "top_eV": 0.47}, {"from": "3 Ru, 2 Ta", "site_eV": 0.17, "jump_Å": 0.6, "through": "4 Ru, 2 Ta", "top_eV": 0.24}, {"from": "4 Ru, 2 Ta", "site_eV": 0.26, "jump_Å": 1.7, "through": "2 Ru, 1 Ta", "top_eV": 0.51}]}}}, "cell 3": {"search": "On the potential, 425 starts, 100 shakes of the lower sites and 442 rough paths gave sites at 249 places over 1 Å apart, and 80 saddles. No saddles were found to join 2 of the paths that were refined, which count by their highest points.", "solution_energy_eV": {"r²SCAN": -0.28, "PBEsol": -0.49, "RPBE": -0.12}, "activation_energy_of_permeation_eV": {"r²SCAN": 0.34, "PBEsol": 0.18, "RPBE": 0.45}, "activation_energy_of_diffusion_eV": {"r²SCAN": 0.62, "PBEsol": 0.67, "RPBE": 0.57}, "r²SCAN": {"lowest_site": {"neighbours_Å": "Ru 1.87, Ru 2.07, Ru 2.08, Ru 2.09, Ta 2.23, Ta 2.68", "charge_e": -0.26, "cell's_moment_μB": {"with_the_guest": 0.0, "glass_alone": 0.0}, "wavenumbers_per_cm": "392, 664, 815", "partial_volume_Å³": 1.7, "estimated_change_at_a_relaxed_volume_eV": -0.02, "host's_largest_move_Å": "Ru 0.07", "without_the_guest": "the glass relaxes back", "atoms_near": "Ru -0.67 0.53 -1.67; Ru -0.20 -2.05 -0.14; Ru 0.97 -0.47 1.77; Ru 0.71 1.90 0.49; Ta -1.74 0.09 1.40; Ta 1.57 -0.62 -2.08; Ta -1.77 2.64 0.06; Ru 2.36 -2.22 0.47; Ta -2.63 -1.72 -0.97; Ru 3.34 0.23 -0.11"}, "highest_saddle": {"neighbours_Å": "Ru 1.70, Ru 1.76, Ta 1.98", "charge_e": -0.3, "cell's_moment_μB": {"with_the_guest": 0.0, "glass_alone": 0.0}, "wavenumbers_per_cm": "549i, 1246, 1706", "partial_volume_Å³": 3.1, "estimated_change_at_a_relaxed_volume_eV": -0.03, "host's_largest_move_Å": "Ta 0.35", "without_the_guest": "the glass relaxes back", "atoms_near": "Ru -1.49 -0.33 0.75; Ru 1.45 -0.29 0.94; Ta 1.01 0.47 -1.64; Ru 0.10 -2.02 -0.99; Ru 0.34 2.46 0.29; Ru -1.79 -0.35 -1.91; Ta 0.14 1.48 2.73; Ta -0.05 -1.47 2.75"}, "total_energies_over_the_lowest_site's_on_the_searches'_settings_eV": {"an_even_sample_of_the_places": [["2 Ru, 2 Ta", 0.25], ["3 Ru, 1 Ta", 0.48], ["2 Ru, 2 Ta", 0.4], ["3 Ru, 3 Ta", 0.39], ["2 Ru, 2 Ta", 0.53], ["2 Ru, 2 Ta", 0.59], ["3 Ru, 1 Ta", 0.75], ["2 Ru, 2 Ta", 0.73], ["4 Ru", 0.96], ["4 Ru", 1.11]], "one_period_of_the_chain": [{"from": "3 Ru, 2 Ta", "site_eV": 0.32, "jump_Å": 1.4, "through": "2 Ru, 1 Ta", "converged_saddle_eV": 0.62}, {"from": "3 Ru, 1 Ta", "site_eV": 0.58, "jump_Å": 1.5, "through": "3 Ru, 1 Ta", "top_eV": 0.65}, {"from": "4 Ru, 1 Ta", "site_eV": 0.47, "jump_Å": 1.6, "through": "3 Ru, 1 Ta", "top_eV": 0.47}, {"from": "4 Ru, 1 Ta", "site_eV": 0.28, "jump_Å": 2.0, "through": "3 Ru", "top_eV": 0.6}, {"from": "3 Ru, 1 Ta", "site_eV": 0.41, "jump_Å": 0.8, "through": "3 Ru, 1 Ta", "top_eV": 0.45}, {"from": "3 Ru, 1 Ta", "site_eV": 0.37, "jump_Å": 2.0, "through": "2 Ru, 2 Ta", "rough_path's_top_eV": 0.53}, {"from": "2 Ru, 2 Ta", "site_eV": 0.38, "jump_Å": 2.2, "through": "2 Ru, 1 Ta", "top_eV": 0.66}, {"from": "3 Ru, 2 Ta", "site_eV": 0.3, "jump_Å": 1.3, "through": "2 Ru, 2 Ta", "top_eV": 0.54}, {"from": "2 Ru, 2 Ta", "site_eV": 0.52, "jump_Å": 1.2, "through": "2 Ru, 3 Ta", "top_eV": 0.57}, {"from": "4 Ru, 2 Ta", "site_eV": 0.34, "jump_Å": 1.5, "through": "2 Ru, 2 Ta", "top_eV": 0.56}, {"from": "3 Ru, 2 Ta", "site_eV": 0.56, "jump_Å": 0.5, "through": "4 Ru, 2 Ta", "top_eV": 0.55}, {"from": "4 Ru, 2 Ta", "site_eV": 0.55, "jump_Å": 1.6, "through": "3 Ru, 1 Ta", "converged_saddle_eV": 0.57}, {"from": "3 Ru, 1 Ta", "site_eV": 0.47, "jump_Å": 1.3, "through": "2 Ru, 1 Ta", "top_eV": 0.5}, {"from": "4 Ru, 2 Ta", "site_eV": 0.36, "jump_Å": 0.6, "saddle": "none on the potential"}, {"from": "3 Ru, 2 Ta", "site_eV": 0.21, "jump_Å": 1.5, "through": "1 Ru, 2 Ta", "top_eV": 0.26}, {"from": "2 Ru, 2 Ta", "site_eV": 0.26, "jump_Å": 0.5, "saddle": "none on the potential"}, {"from": "2 Ru, 3 Ta", "site_eV": 0.21, "jump_Å": 0.9, "through": "3 Ru, 3 Ta", "top_eV": 0.28}, {"from": "2 Ru, 2 Ta", "site_eV": 0.29, "jump_Å": 1.8, "through": "2 Ru, 1 Ta", "top_eV": 0.46}, {"from": "3 Ru, 2 Ta", "site_eV": 0.22, "jump_Å": 1.2, "through": "2 Ru, 1 Ta", "top_eV": 0.25}, {"from": "2 Ru, 2 Ta", "site_eV": 0.18, "jump_Å": 1.5, "through": "2 Ru, 2 Ta", "top_eV": 0.29}, {"from": "3 Ru, 2 Ta", "site_eV": 0.19, "jump_Å": 1.5, "through": "2 Ru, 2 Ta", "top_eV": 0.33}, {"from": "2 Ru, 2 Ta", "site_eV": 0.29, "jump_Å": 1.1, "through": "2 Ru, 2 Ta", "top_eV": 0.31}, {"from": "3 Ru, 2 Ta", "site_eV": 0.32, "jump_Å": 0.7, "saddle": "none on the potential"}, {"from": "3 Ru, 1 Ta", "site_eV": 0.44, "jump_Å": 0.9, "through": "3 Ru, 1 Ta", "top_eV": 0.48}, {"from": "4 Ru", "site_eV": 0.38, "jump_Å": 1.1, "through": "4 Ru, 1 Ta", "top_eV": 0.37}, {"from": "3 Ru, 1 Ta", "site_eV": 0.19, "jump_Å": 1.4, "through": "3 Ru, 1 Ta", "top_eV": 0.19}, {"from": "4 Ru, 2 Ta", "site_eV": 0.02, "jump_Å": 2.0, "through": "2 Ru, 1 Ta", "top_eV": 0.38}, {"from": "2 Ru, 2 Ta", "site_eV": 0.33, "jump_Å": 1.3, "through": "2 Ru, 3 Ta", "top_eV": 0.57}, {"from": "1 Ru, 2 Ta", "site_eV": 0.27, "jump_Å": 1.8, "through": "1 Ru, 2 Ta", "top_eV": 0.48}, {"from": "2 Ru, 2 Ta", "site_eV": 0.25, "jump_Å": 1.4, "through": "2 Ru, 1 Ta", "top_eV": 0.35}, {"from": "3 Ru, 2 Ta", "site_eV": 0.15, "jump_Å": 1.4, "through": "2 Ru, 1 Ta", "top_eV": 0.41}]}}}}, "run_times": ["r²SCAN relaxation of the glass alone, in VASP, 3 runs (100 atoms): 541 to 643 s each on 16 vCPUs (AMD EPYC, Intel Xeon).", "a map of the guest's sites and hops on the learned potential PET-MAD-S 1.6, 3 runs (101 atoms): 2,714 to 3,028 s each on 32 vCPUs (AMD EPYC, Intel Xeon).", "r²SCAN single points, relaxations and vibrations at the guest's sites, in VASP, 3 runs (101 atoms): 1,984 to 2,126 s each on 32 vCPUs (AMD EPYC, Intel Xeon).", "final r²SCAN single point without spin, in VASP, 9 runs (100 to 101 atoms): 1,143 to 2,518 s each on 32 vCPUs (AMD EPYC, Intel Xeon).", "final r²SCAN single point with spin, in VASP, 3 runs (100 atoms): 3,068 to 3,513 s each on 32 vCPUs (AMD EPYC, Intel Xeon).", "r²SCAN single points with and without spin, in VASP, 6 runs (101 atoms): 529 to 923 s each on 16 vCPUs (AMD EPYC, Intel Xeon).", "final PBEsol single point without spin, in VASP, 9 runs (100 to 101 atoms): 439 to 863 s each on 32 vCPUs (AMD EPYC, Intel Xeon).", "final RPBE single point without spin, in VASP, 9 runs (100 to 101 atoms): 440 to 1,113 s each on 32 vCPUs (AMD EPYC, Intel Xeon).", "r²SCAN relaxation of the glass with its guest taken out, in VASP, 6 runs (100 atoms): 501 to 798 s each on 16 vCPUs (AMD EPYC, Intel Xeon).", "r²SCAN single points, saddles and vibrations along the guest's chains of hops, in VASP, 3 runs (101 atoms): 5,172 to 8,906 s each on 32 vCPUs (AMD EPYC, Intel Xeon).", "r²SCAN single points of the guest's gas or crystal, in VASP (2 atoms): 302 s on 16 vCPUs (AMD EPYC).", "PBEsol single points of the guest's gas or crystal, in VASP (2 atoms): 202 s on 16 vCPUs (AMD EPYC).", "RPBE single points of the guest's gas or crystal, in VASP (2 atoms): 217 s on 16 vCPUs (AMD EPYC)."]}